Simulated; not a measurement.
{"fragment": "CO", "formula": "CO", "covered_by": "Cl*, 4 in the cell, or 2.5 a nm²", "face": "IrSi(011)", "about": "Part of a network of reactions for the thermal atomic layer deposition of IrSi on itself. The slab was cut from the crystal at rev-vdW-DF2's lattice (a = 5.556, b = 3.295, c = 6.265 Å), and is 7.4 Å thick, with its lowest 50% of atoms held and Si outermost. In rev-vdW-DF2 it had the lowest surface energy, by only 1 to 3%, of 38 endings of 9 low-index faces that aren't polar, each in its smallest cell, at chemical potentials midway between those of the film's equilibria with its two neighbouring solids. In rev-vdW-DF2's tests of this slab with Cl, CO and an adatom, a finer k-mesh than the energies' moved an energy of adsorption by up to 0.03 eV (1.6%), and more held layers by 0.07 eV (4.1%), where the percentages are of those energies' mean size.", "method": "Plane-wave PAW DFT in our DFT code. rev-vdW-DF2 made the structures and vibrations, from starts that learned potentials proposed, and r²SCAN+rVV10, optB88-vdW and RPBE are single points on those structures. optB88-vdW is close kin to rev-vdW-DF2, so their agreement shows little. RPBE has no dispersion, so it binds large fragments too weakly, to the slab and to each other. A star marks what is adsorbed. Energies are electronic, with no zero-point energy unless they say so. PET-MAD ran with D3 dispersion. The slab is Ir48Si48, with its lowest 48 atoms held, in a cell of 1.57 nm² by 22.5 Å, with a dipole correction. Its k-mesh is 2×2 shifted for structures and 2×2 shifted for energies, which are extrapolated from a Gaussian smearing of 0.2 eV. Each energy had a search for lower electronic states. rev-vdW-DF2's also tested for a magnet, and the other methods have spin only where it found one. In a bond or a structure the slab's atoms are marked (s) and the layer's (l), and z is from the slab's highest atom under the layer alone. Atoms count as bonded within 1.22 times the sum of their covalent radii plus 0.1 Å, and hollows of different stacking aren't told apart. Wavenumbers are with the slab held still, so by the reduced mass the stretch of a bond to one of its atoms is too low, by up to about half where that atom is much the lighter. The layer is held still too, so the stretch of a heavy atom's bond to one of its light atoms can be several times too low. The layer's copies are spectators, and whatever the equation names is added to them. Every structure has that same count, which stay whole on the slab but are arranged anew, and its energy is taken against the layer alone, as its own search arranged it, which needn't be the lowest way. What is added can squeeze the spectators into the rest of a small cell, which can cost more than on a wide face at this coverage. Only a metal atom that is added, bare or in a complex, may bond to spectators, and not if one of its ligands is their like. Any other bond to one counts as another species, and so as another step. Whether such a layer would form, or last at a process's temperature, isn't tested here.", "the_layer_alone_in_rev-vdW-DF2": {"copies_by_their_bonds": {"Cl to 1 Si": 4}}, "known_errors": ["Against 9 binding energies of H, O and small molecules on Ru, Rh and Ir, derived from measurements, the mean absolute error was 0.33 eV (29% of the mean size) in rev-vdW-DF2, 0.49 (43%) in r²SCAN+rVV10, 0.33 (29%) in optB88-vdW and 0.29 (25%) in RPBE. In rev-vdW-DF2, all of them were too strong. RPBE's error is mostly that of NH₃ and two alkanes, which it binds too weakly or not at all. In rev-vdW-DF2, 7 differences between them of over 0.2 eV (0.61 on average) were 25% off, and 100% had the right sign. So rev-vdW-DF2 missed our pass mark (0.2 eV and 25%, with differences under 50% off and 85% right in sign). Trends between faces are barely tested. No measured case had a halogen, a precursor or a large ligand, or was on Mo or a compound.", "That check is of clean faces. Among spectators only two values were checked, water's binding among O on Ru and CO's barrier to burning among O on Rh (with 0.44 of a layer, against the measured 0.5), and the mean absolute error was 0.18 eV (20% of the mean size) in rev-vdW-DF2, 0.33 (37%) in r²SCAN+rVV10, 0.18 (21%) in optB88-vdW and 0.27 (30%) in RPBE. These are too few for a pass.", "A lower arrangement may exist. A fragment that is no step's reactant has seldom had such a start.", "Of 161 random states and tops on covered faces, a search twice as long from another seed found one lower by over 0.1 eV for 29 (18%), by 1.12 eV at most, and only a higher one for 25. It found one for 1 of the 2 that had none.", "In 14 random cases with no spin in the narrower cells, VASP's r²SCAN+rVV10 gave the saddles' heights over their two ends within 0.008 eV of this program's on average (1.0% of their mean size), and 0.04 eV at worst."], "search": "The learned potential PET-MAD relaxed 64 starts, and then 32 changes to the lowest. Another learned potential relaxed the lowest again. DFT relaxed 5 of the proposed structures.", "reaction": "CO(g) → CO*", "its_energy_eV": {"covered": {"rev-vdW-DF2": -1.56, "r²SCAN+rVV10": -1.73, "optB88-vdW": -1.46, "RPBE": -1.03, "range": "0.70 eV, 48% of their mean size (0.27 eV without RPBE)", "signs": "agree"}, "clean": {"rev-vdW-DF2": -1.51, "r²SCAN+rVV10": -1.62, "optB88-vdW": -1.44, "RPBE": -1.07}}, "rise_from_the_clean_face_eV": {"rev-vdW-DF2": -0.05, "r²SCAN+rVV10": -0.1, "optB88-vdW": -0.02, "RPBE": 0.05, "range": "0.15 eV, of values near zero (0.08 eV without RPBE)", "signs": "differ, but only by RPBE's"}, "in_rev-vdW-DF2": {"bonded": "C to 2 Ir", "bonded_on_the_clean_face": "C to 2 Ir", "bonds_to_the_slab_Å": {"C1–Ir(s)": [1.99, 2.11]}, "own_bonds_Å": {"C1–O2": 1.17}, "bader_charge_e": -0.21, "bader_charges_e": {"C1": 0.84, "O2": -1.05}, "work_function_eV": {"the_layer_alone": 5.69, "with_it": 5.77}, "wavenumbers_cm-1": "82 195 346 399 447 1847", "to_the_nearest_spectators_Å": ["O2–Cl(l) 3.33", "O2–Cl(l) 3.80", "O2–Cl(l) 5.74"], "structure_Å": "C1 0.00 0.00 0.80; O2 -0.05 -0.02 1.97; Ir(s) 1.09 -0.47 -0.80; Ir(s) -1.44 0.61 -0.62; Cl(l) -1.19 3.11 2.12; Cl(l) 3.75 -0.17 2.08; Cl(l) -4.86 -3.15 2.07"}, "run_times": ["a search for a fragment's layers with the learned potential PET-MAD (120 atoms): 4,595 s on 16 vCPUs (AMD EPYC).", "anneals by molecular dynamics, and relaxations with a learned potential, and not DFT (100 atoms): 100 s on one shared H100.", "relaxations with a learned potential, and not DFT, 2 runs (100 to 102 atoms): 1 to 2 s each on one shared H100.", "rev-vdW-DF2 relaxation of a slab in our DFT code, 10 runs (100 to 102 atoms): 93 to 367 s each on 16 vCPUs (AMD EPYC, Intel Xeon).", "rev-vdW-DF2 single point on a slab in our DFT code, with a search for lower electronic states, 4 runs (100 to 102 atoms): 50 to 490 s each on 16 vCPUs (AMD EPYC, Intel Xeon).", "a search for a fragment's poses with the learned potential PET-MAD (98 atoms): 143 s on 16 vCPUs (AMD EPYC).", "a search for a fragment's poses among spectators with the learned potential PET-MAD (102 atoms): 266 s on 16 vCPUs (Intel Xeon).", "r²SCAN+rVV10 single point on a slab in our DFT code, with a search for lower electronic states, 2 runs (100 to 102 atoms): 217 to 372 s each on 16 vCPUs (AMD EPYC, Intel Xeon).", "optB88-vdW single point on a slab in our DFT code, with a search for lower electronic states, 2 runs (100 to 102 atoms): 38 to 53 s each on 16 vCPUs (AMD EPYC).", "RPBE single point on a slab in our DFT code, with a search for lower electronic states, 2 runs (100 to 102 atoms): 25 to 40 s each on 16 vCPUs (AMD EPYC).", "rev-vdW-DF2 force constants of an adsorbate by finite differences in our DFT code (102 atoms): 422 s on 16 vCPUs (Intel Xeon)."]}